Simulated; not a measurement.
{"formula": "TlAg3TiSe4", "space_group": "P-43m", "property": "spin–orbit splittings at the band edges", "method": {"name": "r²SCAN with spin–orbit coupling", "program": "dft", "known_error": "In our tests on 11 semiconductors with no atom heavier than tellurium, r²SCAN's split-off energies were typically 5% under the measured ones (in Carrier and Wei, arXiv:cond-mat/0403409), while its gaps are usually too narrow, and its spin splittings have had only one test against measurement (Sakano et al., arXiv:1205.3005)."}, "notes": ["The bands, and so the gap, were made self-consistent with spin–orbit coupling, with no atom moved.", "Coordinates of k are in the reciprocal axes of the conventional cell.", "The remaining notes are on the crystal's structure and ground state.", "r²SCAN+rVV10 puts Cu's and Ag's filled d levels too high, so such a compound's gap is typically 0.6 to 1.1 eV too narrow, and can close."], "structure": {"cell": {"a": 6.325}, "sites": [["Tl", "1a", 0, 0, 0], ["Ag", "3c", 0, 0.5, 0.5], ["Ti", "1b", 0.5, 0.5, 0.5], ["Se", "4e", 0.2787, 0.2787, 0.2787]], "relaxed_in": "r²SCAN+rVV10", "starting_structure": "a calculated one, made by putting other elements into a structure from the Materials Project or the Crystallography Open Database and relaxing it with the learned potential PET-OMat"}, "values": {"r²SCAN_gap_without_the_coupling_eV": 1.49, "r²SCAN_gap_with_the_coupling_eV": 1.41, "valence_top_at": "R", "conduction_bottom_at": "near k = (0.5, 0.08, 0)", "valence_split_off_energy_eV": 0.05, "valence_spin_splitting_meV": 0, "conduction_spin_splitting_meV": 64, "conduction_spin_splitting_coefficient_α_eV_Å": 0.4}, "ground_state": {"method": "r²SCAN+rVV10", "program": "dft", "energy_above_hull_meV_per_atom": 48, "magnetic_order": "none"}, "notes_on_the_results": {"notes": ["Without the coupling, the valence edge at R is a threefold level. With it, the edge there is fourfold, counting spins, and a twofold level lies 50 meV lower, which is the split-off energy.", "Without the coupling, the conduction edge isn't a threefold level that lies clear of the other bands, so it gets no split-off energy.", "Spins at the valence edge: the band's two branches lie within 1 meV of each other. At R the level is fourfold, or nearly, so no one linear coefficient describes it.", "Spins at the conduction edge: the band's two branches lie 64 meV apart. The edge lies 0.083 Å⁻¹ from X, where time reversal makes them meet, and 15 meV lower than the band there. Near X they part by 2αk, with a linear coefficient α of 0.40 eV Å across [1 0 0] and next to nothing along it. The spins turn the opposite way to k as k goes round the point, in Dresselhaus's pattern. Their component along any one axis makes up at most 50% of their squared length, with each direction of k weighted by its splitting squared. The points that are equivalent to it, or nearly, have other axes, and over them all the share is 33%. Rashba's pattern makes up 0% of the spins' squared length, with the same weights."]}, "run_times": {"this_property": ["r²SCAN single point, 2 runs (9 atoms): 13 s (54 k-points) and 22 s (256 k-points) on 4 vCPUs (Intel Xeon).", "r²SCAN single point with band energies, 2 runs (9 atoms, 54 k-points): 16 s (bands at 10 k-points) and 20 s (bands at 19 k-points) on 4 vCPUs (Intel Xeon).", "r²SCAN+SOC single point with band energies (9 atoms, 54 k-points, with a search for the band edges over many further k-points): 14 s on 16 vCPUs (AMD EPYC).", "Together these used 8.5 vCPU-minutes."]}}